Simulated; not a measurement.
{"formula": "Na6Cl5F", "space_group": "C2/m", "property": "relaxed structure and formation energy", "method": {"name": "r²SCAN", "program": "dft", "known_error": "On oxides and halides in our tests, it missed measured formation enthalpies by 0.07 eV per atom and volumes by 1% on average. Its competing phases and elements may have used any of our builds. Put on one zero, their energies agreed within 0.13 meV per atom in nine of ten, but about one magnetic run in fifty ended in another state."}, "notes": ["A learned potential took the relaxation's first steps, and DFT finished it. No distortion of lower symmetry was looked for, except any that an order of spins or orbitals brings, so the crystal may be unstable against one.", "The hull is built from a list of measured and predicted phases of these elements, in the same method. Most of those were relaxed by a learned potential and then loosely by DFT, which in a few left the potential's cell as it was.", "A label such as Na1 counts that element's sites, in the structure's order.", "The formation energy is relative to bcc Na, Cl₂ molecules and F₂ molecules.", "Our list of phases has no other structure of this formula, so none was compared.", "The gap of a halide in r²SCAN is typically 25 to 35% too narrow, by our tests."], "structure": {"cell": {"a": 6.701, "b": 11.607, "c": 6.678, "beta": 109.54}, "sites": [["Na", "4i", 0.2735, 0, 0.7312], ["Na", "8j", 0.2337, 0.3458, 0.7375], ["Cl", "2a", 0, 0, 0], ["Cl", "4g", 0, 0.3322, 0], ["Cl", "4h", 0, 0.167, 0.5], ["F", "2d", 0, 0.5, 0.5]], "relaxed_in": "r²SCAN", "before_relaxation": {"source": "a calculated one from the Alexandria database", "space_group": "C2/m", "cell": {"a": 6.786, "b": 11.775, "c": 6.801, "beta": 109.46}, "sites": [["Na", "4i", 0.2729, 0, 0.7302], ["Na", "8j", 0.2348, 0.3453, 0.7382], ["Cl", "2a", 0, 0, 0], ["Cl", "4g", 0, 0.3334, 0], ["Cl", "4h", 0, 0.1672, 0.5], ["F", "2d", 0, 0.5, 0.5]]}}, "values": {"formation_energy_eV_per_atom": -2.198, "energy_above_hull_meV_per_atom": 43, "cohesive_energy_eV_per_atom": 3.35, "band_gap_eV": 5.69, "gap_is_direct": true, "least_direct_gap_eV": 5.69, "density_g_per_cm3": 2.27, "volume_Å3_per_atom": 20.39, "magnetic_order": "none", "dimensions_of_bonding": 3, "is_polar": false, "nearest_neighbours_Å": {"Na–F": 2.5, "Na–Cl": 2.71}, "neighbours": {"Na1": "1 F at 2.50 Å and 5 Cl (2 at 2.74, 2 at 2.76 and 1 at 2.96 Å) [NaFCl₅ octahedron, angles 85 to 95°]", "Na2": "1 F at 2.55 Å and 5 Cl at 2.71 to 2.90 Å [NaFCl₅ octahedron, angles 86 to 94°]", "Cl1": "6 Na (4 at 2.71 and 2 at 2.96 Å)", "Cl2": "6 Na (2 at 2.72, 2 at 2.74 and 2 at 2.90 Å)", "Cl3": "6 Na at 2.76 Å", "F": "6 Na (2 at 2.50 and 4 at 2.55 Å)"}, "shortest_distances_of_other_pairs_Å": {"Na–Na": 3.55}, "lowest_mixture_of_other_formulas": [{"formula": "NaCl", "space_group": "Fm-3m", "share_of_atoms": 0.833, "formation_energy_eV_per_atom": -2.098, "structure_is_from": "the Materials Project"}, {"formula": "NaF", "space_group": "Fm-3m", "share_of_atoms": 0.167, "formation_energy_eV_per_atom": -2.951, "structure_is_from": "the Materials Project"}], "energy_above_that_mixture_meV_per_atom": 43}, "notes_on_the_results": {"notes": ["Through its 5 Cl and 1 F, each Na shares edges with 12 Na, and corners with 6 Na (Na–F/Cl–Na 173 to 180°).", "The relaxed crystal is itself among the listed phases, one from Alexandria.", "No moments survive from a start with parallel spins.", "The band gap is direct, at Γ."]}, "run_times": {"relaxation_and_ground_state": ["The learned potential PET-MAD, first guess at the structure, which DFT may not use (12 atoms): 10 s on 4 vCPUs (AMD EPYC).", "r²SCAN single point, 2 runs (12 atoms): 6 s (36 k-points, spin-polarised) and 8 s (180 k-points) on 4 vCPUs (AMD EPYC).", "r²SCAN relaxation (12 atoms, 36 k-points, 4 steps): 17 s on 4 vCPUs (Intel Xeon).", "r²SCAN single point with band energies, 2 runs (12 atoms, 36 k-points): 18 s (bands at 5 k-points) and 21 s (bands at 68 k-points) on 4 vCPUs (Intel Xeon).", "Together these used 5.3 vCPU-minutes."]}}